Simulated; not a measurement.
{"formula": "CoB", "space_group": "Pnma", "property": "Raman spectrum", "method": {"name": "harmonic modes at Γ, from force constants by perturbation theory in r²SCAN", "program": "The DFT code, with our own scripts for the modes and their symmetries", "known_error": "In our tests on 8 metals, half of 23 measured Raman lines were met within 2.1%, but three were 13 to 15% off."}, "notes": ["Only a few kinds of bond are examined in naming a mode's motion, so it may also stretch others.", "The lines' areas aren't calculated.", "The k-points can move a metal's low modes far: in our tests a denser mesh raised one by half in one metal, and made a large imaginary one real in another."], "caution": "Some of these results are doubtful; see the notes after them.", "values": {"lines_allowed_by_symmetry": 12, "strongest_line_cm-1": null, "strongest_line_percent_of_area": null, "strongest_line_efficiency_1e-9_per_cm_per_sr": null, "total_efficiency_1e-9_per_cm_per_sr": null, "lines": [{"frequency_cm-1": 202, "symmetry": "B3g", "kinetic_energy_and_motion": "Co 100%"}, {"frequency_cm-1": 206, "symmetry": "Ag", "kinetic_energy_and_motion": "Co 98%"}, {"frequency_cm-1": 245, "symmetry": "Ag", "kinetic_energy_and_motion": "Co 99%"}, {"frequency_cm-1": 292, "symmetry": "B2g", "kinetic_energy_and_motion": "Co 97%"}, {"frequency_cm-1": 312, "symmetry": "B1g", "kinetic_energy_and_motion": "Co 99%"}, {"frequency_cm-1": 353, "symmetry": "B2g", "kinetic_energy_and_motion": "Co 98%"}, {"frequency_cm-1": 509, "symmetry": "Ag", "kinetic_energy_and_motion": "B 98%"}, {"frequency_cm-1": 564, "symmetry": "B2g", "kinetic_energy_and_motion": "B 98%"}, {"frequency_cm-1": 643, "symmetry": "Ag", "kinetic_energy_and_motion": "B 99%; stretches B–B"}, {"frequency_cm-1": 660, "symmetry": "B2g", "kinetic_energy_and_motion": "B 98%; stretches B–B"}, {"frequency_cm-1": 729, "symmetry": "B1g", "kinetic_energy_and_motion": "B 99%; stretches B–B"}, {"frequency_cm-1": 735, "symmetry": "B3g", "kinetic_energy_and_motion": "B 100%; stretches B–B"}], "optical_modes_by_where_symmetry_allows_them": {"Raman": "4Ag + 2B1g + 4B2g + 2B3g", "infrared": "3B1u + B2u + 3B3u", "neither Raman nor infrared": "2Au"}}, "structure": {"cell": {"a": 5.114, "b": 3.044, "c": 3.881}, "sites": [["Co", "4c", 0.1771, 0.25, 0.1275], ["B", "4c", 0.0323, 0.25, 0.6251]], "relaxed_in": "r²SCAN", "starting_structure": "a measured one from the Crystallography Open Database"}, "ground_state": {"method": "r²SCAN", "program": "dft", "energy_above_hull_meV_per_atom": 0, "magnetic_order": "none"}, "notes_on_the_results": {"notes": ["In r²SCAN the crystal has no gap, so any laser would be in resonance.", "A separate calculation of its harmonic spectrum, by frozen waves, found no imaginary mode at its own wavevectors.", "The remaining notes are on the crystal's structure and ground state.", "The ground state's bands, in r²SCAN, touch or overlap only slightly, and that functional can close a real gap."]}, "run_times": {"this_property": ["r²SCAN DFPT Γ-point phonons with their ground state (8 atoms, 1,386 k-points): 6.6 min on 16 vCPUs (AMD EPYC)."]}}